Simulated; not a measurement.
{"property": "adsorption energy", "adsorbate": "N2", "adsorbate_name": "nitrogen", "adsorbate_formula": "N2", "surface": "bare β-Ga₂O₃(010)", "series": ["Adsorption of light diatomic gases on bare β-Ga₂O₃(010), changing the molecule", "Adsorption of N2 on bare oxides, changing the oxide", "Adsorption of N2 on β-Ga₂O₃(010), changing how the surface is ended"], "definition": "The energy of the slab with one adsorbate, less those of the relaxed clean slab and the free adsorbate, so that a negative one means binding. It has no zero-point, thermal or spin–orbit term.", "method": "Plane-wave PAW DFT, with a dipole correction and Gaussian smearing of 0.01 eV, extrapolated to none. r²SCAN+rVV10 relaxed the slabs at a cutoff of 570 eV with the Γ point. rev-vdW-DF2, RPBE-D3, HSE06-D3 and ωB97M-V are self-consistent single points on those structures, at 510 eV (570 for ωB97M-V). D3 is the dftd3 library's, with zero damping for RPBE and Becke–Johnson damping for HSE06. The free adsorbate is in a box, at Γ. The DFT code's cutoffs are the middle of a smooth edge, and its single points have its search for lower electronic states. The slab's runs have no spin, and that with the adsorbate was tested for a magnetic state.", "slab": "The slab was cut from the bulk crystal, with 6 planes, of which the lowest 2 are held. Its back is bare and relaxed. Its cell has 48 Ga and 72 O, and one adsorbate on one side, which is 0.73 per nm².", "search": "The learned potential PET-MAD with D3 proposed poses from 80 starts and 24 further moves. DFT took a few steps in 10 trials, and went on to relax 3. The search was for the whole molecule, and didn't look for its reactions, whose products may lie much lower. Starts were put in contact, so a barrier may lie between the gas and a structure here.", "known_errors": "Against 25 measured energies of small molecules on bare MgO, TiO₂ and ZnO, r²SCAN+rVV10 passed our check. It missed them by 0.12 eV on average (20% of their mean), always binding too strongly, and changes between like cases by 0.08 eV (23%). The other methods' errors in the energies were 9% in rev-vdW-DF2, 17% in RPBE-D3, 24% in HSE06-D3 and 19% in ωB97M-V. In 76 adsorptions of molecules on silicon and, less often, its oxide and nitride, mostly weak ones, the mean differences from our values corrected to CCSD(T) were 8% (0.05 eV) for r²SCAN+rVV10, 10% for rev-vdW-DF2, 12% for ωB97M-V, 15% for RPBE-D3 and 17% for HSE06-D3. In 70 random cases, two searches that were at least as thorough as this one differed by over 0.05 eV in five (by up to 1.2 eV, or about 50%), and in a sixth only one of them found a minimum with the molecule whole. So a lower structure is missed in a few per cent or more. In 25 cases, 1.3 to 2 times the area moved the energy by 0.02 eV on average (1%), and 0.19 at most. In 27 cases on nine crystalline faces, a slab half as thick again moved it by 0.01 eV on average (1%) and 0.08 at most, but on rutile TiO₂(110) the thickness moved it by up to 0.3 eV (12%).", "notes": ["The energies here count from a higher, metastable form."], "adsorption_energy_eV": {"r²SCAN+rVV10": -0.4, "rev-vdW-DF2": -0.28, "RPBE-D3": -0.21, "HSE06-D3": -0.35, "ωB97M-V": -0.37}, "agreement": "The 5 functionals agree on the sign. They span 0.19 eV, or 48% of r²SCAN+rVV10's value.", "in_r²SCAN+rVV10": {"geometry": {"about": "A bond here is a distance within 0.4 Å of the sum of two covalent radii, or 0.3 Å with H.", "binding": "1 of its N is bonded to 1 Ga of the surface.", "bonds_to_the_surface": {"adsorbate N to surface Ga (which had bonds to 3 O)": {"ang": [2.29], "bond_index_ICOBI": [0.29]}}, "height_of_its_lowest_N_over_the_outermost_O_ang": 1.63, "its_most_changed_bonds_free_and_adsorbed_ang": {"N–N": [[1.092, 1.091]]}, "largest_move_in_the_slab_but_for_H_ang": {"Ga": 0.16}, "shortest_distance_to_its_periodic_images_ang": 11.59}, "parts_of_the_energy_eV": {"straining_the_slab": 0.05, "straining_the_adsorbate": 0.0, "joining_the_two_in_those_shapes": -0.45}, "rVV10's_term_within_the_whole_eV": -0.12, "bader_charges_e": {"net_on_the_adsorbate's_atoms": 0.02, "at_its_closest_bonds_before_and_after": {"adsorbate N": [0.0, -0.11], "surface Ga (which had bonds to 3 O)": [1.85, 1.9]}}, "dipole_of_the_free_adsorbate_debye": 0.0, "shift_of_the_vacuum_level_on_adsorption_eV": -0.26, "vibrations": {"about": "Harmonic and unscaled. The slab is fixed but for atoms bonded to the adsorbate (unless 6.5 or more times as heavy as their partner), so some modes are partly the slab's. The zero-point change is with all of it fixed. The adsorbed list has only modes with over 12% of their kinetic energy on the adsorbate. Modes against the surface are rough, and those under 100 cm⁻¹ aren't listed.", "free_per_cm": [2430], "adsorbed_per_cm": [2436, 199, 184, 164, 132], "change_of_zero_point_energy_on_adsorption_eV": 0.04}, "other_relaxed_structures": [{"binding": "Its N is near enough to the surface's Ga for a long or partial bond.", "closest_bonds": ["adsorbate N to surface Ga (which had bonds to 4 O), 2.60 Å"], "energy_from_the_same_zero_eV": -0.27}], "structure": {"about": "In Å, from the slab's nearest atom, with z along the outward normal.", "cell_ang": [[11.595, 0.0, 0.0], [-2.913, 11.854, 0.0], [0.0, 0.0, 25.0]], "adsorbate": ["N -0.31 -1.76 2.86", "N -0.28 -1.28 1.88"], "nearest_atoms_of_the_slab": ["Ga 0.00 0.00 0.00", "O 1.23 -3.24 0.28", "O -1.52 0.95 0.21", "O -1.41 -3.63 0.26", "O 1.61 0.61 0.27", "O -0.13 -1.28 -1.31", "Ga 0.11 -3.21 -1.22", "Ga -2.96 -2.81 -0.13", "Ga 2.85 -2.78 -0.12", "O -2.80 -1.41 -1.30"]}}, "orbital_levels_from_the_vacuum_eV": {"about": "A thin slab's edges differ from a thick crystal's, and may be those of either face. An empty level within 1.2 eV of the vacuum is left out.", "r²SCAN+rVV10": {"clean_slab_over_the_whole_zone": {"highest_filled": -6.41, "lowest_empty": -4.49}, "free_adsorbate": {"highest_filled": -10.7, "lowest_empty": -1.54}, "with_the_adsorbate_on_the_mesh": {"highest_filled": -6.15, "lowest_empty": -4.2, "shares_of_those_on_the_adsorbate": [0.0, 0.0]}}, "HSE06": {"clean_slab_over_the_whole_zone": {"highest_filled": -7.19, "lowest_empty": -4.08}, "free_adsorbate": {"highest_filled": -11.78}, "with_the_adsorbate_on_the_mesh": {"highest_filled": -6.93, "lowest_empty": -3.79, "shares_of_those_on_the_adsorbate": [0.0, 0.0]}}}, "runs_below": "They are those on the slab with its adsorbate, and any that ran out of memory. The references' had like inputs, and are left out with their warnings. The first steps were stopped after six on purpose, which the DFT code can call a failure.", "run_times": ["search for poses with the learned potential PET-MAD-S 1.6.0 and D3 (122 atoms): 772 s on 16 vCPUs (Intel Xeon).", "r²SCAN+rVV10 first steps from several poses in the DFT code, 3 runs (122 atoms): 511 to 1,187 s each on 8 vCPUs (Intel Xeon).", "r²SCAN+rVV10 relaxation, 3 runs (122 atoms): 44 to 555 s each on 8 vCPUs (AMD EPYC, Intel Xeon).", "r²SCAN+rVV10 forces at displaced structures, for vibrations, in the DFT code (122 atoms): 1,166 s on 8 vCPUs (Intel Xeon).", "r²SCAN+rVV10 single point, 2 runs (122 atoms): 130 to 354 s each on 8 vCPUs (AMD EPYC, Intel Xeon).", "rev-vdW-DF2 and RPBE single points (122 atoms): 51 s on 8 vCPUs (AMD EPYC).", "HSE06 single point (122 atoms): 445 s on 8 vCPUs (AMD EPYC).", "ωB97M-V single point (122 atoms): 1,494 s on 8 vCPUs (AMD EPYC)."]}